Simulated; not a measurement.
{"formula": "YbPt", "space_group": "Pnma", "property": "plasma frequency and Fermi velocity", "method": {"name": "r²SCAN", "program": "The DFT code and BoltzTraP2 26.3.1", "known_error": "In our tests on 28 metals, its plasma frequencies missed the measured ones by 13% in the median and were mostly too high, most of all in the magnets Fe and FeSn, at 1.7 and 2.6 times the measured."}, "notes": ["BoltzTraP2 interpolated the bands from 3402 irreducible k-points. The sums over the Fermi surface are at 300 K, without spin–orbit coupling. The plasma frequency is Drude's, unscreened. All electrons are taken to have one mean free path λ, which isn't calculated. Correlations that make electrons heavier are left out.", "These are the figures of the magnetic order that is given, and can change much with that order.", "The remaining notes are on the crystal's structure and ground state.", "A real form can lie above another if it is made at high pressure or temperature. DFT can also misrank two forms, as r²SCAN puts rutile above anatase, and hcp Co above bcc.", "r²SCAN binds trivalent Yb too weakly, by about 0.6 eV for each Yb atom beyond its usual error, and divalent YbCl₂ by 0.4, in our tests against measurement. It also puts Yb's filled 4f levels too high, which narrows the gap of a compound of divalent Yb or closes it.", "r²SCAN can give a metal moments that are too large, or that the real one lacks, and can choose the wrong order."], "caution": "The crystal's structure or ground state is in some doubt; see the notes after the results.", "structure": {"cell": {"a": 7.158, "b": 4.333, "c": 5.603}, "sites": [["Yb", "4c", 0.1807, 0.25, 0.1364], ["Pt", "4c", 0.0412, 0.25, 0.6508]], "relaxed_in": "r²SCAN", "starting_structure": "a measured one from the Crystallography Open Database"}, "values": {"plasma_frequency_eV": 1.64, "rms_fermi_velocity_1e5_m_per_s": 0.9, "resistivity_times_mean_free_path_1e-16_ohm_m2": 26.6, "lowest_plasma_frequency_eV": 1.3, "highest_plasma_frequency_eV": 1.89, "resistivity_times_mean_free_path_along_best_axis_1e-16_ohm_m2": 22.1, "resistivity_times_mean_free_path_along_worst_axis_1e-16_ohm_m2": 33.8}, "ground_state": {"method": "r²SCAN", "program": "dft", "energy_above_hull_meV_per_atom": 7, "magnetic_order": "antiferromagnetic", "kind_of_order_is_decided_in_this_method": false}, "notes_on_the_results": {"notes": ["The plasma frequency is 1.89 eV along a, 1.68 along c and 1.30 along b, with a root mean square of 1.64. On their own k-mesh, these sums have 2.76 states per eV and atom at the Fermi level.", "The resistivity times λ is 22.1 × 10⁻¹⁶ Ω m² along a, 26.2 along c and 33.8 along b, with a harmonic mean of 26.6.", "The remaining notes are on the crystal's structure and ground state.", "Its volume ends 5% larger than in the measured structure from which it began, which is beyond the usual error.", "The crystal lies 7 meV per atom above another structure of this formula, one built by analogy with a form of CePt, in space group Cmcm.", "The magnetic order is undecided, since the lowest states are too close to rank with confidence.", "Spin–orbit coupling takes the ground state's largest spin moment from 0.41 to 0.28 μB."]}, "run_times": {"this_property": ["r²SCAN single point with band energies, 36 runs (16 atoms, 240 k-points, spin-polarised): from 5.4 min to 13 min (both of those: bands at 200 k-points) on 16 vCPUs (AMD EPYC), summing to 4.4 h.", "BoltzTraP2, band interpolation and Boltzmann transport, 4 runs (16 atoms, 38 bands): from 8 s (75 irreducible k-points) to 16 s (1,243 irreducible k-points) on 4 vCPUs (AMD EPYC), summing to 42 s.", "BoltzTraP2, band interpolation and Boltzmann transport (16 atoms, 38 bands, 3,402 irreducible k-points): 48 s on 32 vCPUs (AMD EPYC).", "Together these used 72 vCPU-hours."]}}